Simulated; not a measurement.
{"formula": "FrAgO", "space_group": "I4/mmm", "property": "electric field gradients and quadrupole couplings", "method": {"name": "r²SCAN+rVV10", "program": "dft", "known_error": "In our tests on 74 crystals, 83 quadrupole couplings of various elements lay typically 10% from the measured ones, and within 25% four times in five, though small ones can be far off."}, "notes": ["The gradients are for atoms at rest. Vzz is the tensor's principal value of largest size. A coupling is the size of eQVzz/h, for the isotope's tabulated quadrupole moment Q (Stone, IAEA, INDC(NDS)-0833, 2021).", "We haven't compared a gradient at Fr with measurement, so the known error doesn't cover it.", "The values leave out spin–orbit coupling.", "The remaining notes are on the crystal's structure and ground state.", "Nearly all the compounds of Fr from which the hull is built are copies of like elements' compounds, so a missing competing phase is likelier than usual.", "r²SCAN+rVV10 puts Cu's and Ag's filled d levels too high, so such a compound's gap is typically 0.8 to 1.5 eV too narrow, and can close."], "caution": "Some of these results are doubtful; see the notes after them.", "values": {"sites": {"Fr": {"Vzz_1e21_V_per_m2": -23.8, "asymmetry": 0.86}, "Ag": {"Vzz_1e21_V_per_m2": -23.4, "asymmetry": 0.14}, "O": {"Vzz_1e21_V_per_m2": -8.84, "asymmetry": 0.15, "Vzz_axis": "along c", "isotope": "17O", "quadrupole_coupling_size_MHz": 5.47, "highest_NQR_line_MHz": 1.63}}}, "structure": {"cell": {"a": 10.207, "c": 6.289}, "sites": [["Fr", "8i", 0.2996, 0, 0], ["Ag", "8h", 0.3583, 0.3583, 0], ["O", "8j", 0.2162, 0.5, 0]], "relaxed_in": "r²SCAN+rVV10", "starting_structure": "a guess, made by putting other elements into another crystal's structure, with its cell estimated from like compounds, by learned potentials and a fit to DFT's volumes"}, "ground_state": {"method": "r²SCAN+rVV10", "program": "dft", "energy_above_hull_meV_per_atom": 0, "magnetic_order": "none"}, "notes_on_the_results": {"notes": ["By Löwdin's projections, O's p orbital along the axis of Vzz holds 1.89 electrons, and the two across it 1.66 each on average. These counts move charge from anions to cations, so they compare only between sites with like neighbours, and to about 0.03 electron. In our tests such counts followed large changes of a gradient, but not always those of about 10%.", "Where the asymmetry is near 1, Vzz's sign and axis say little."]}, "run_times": {"this_property": ["r²SCAN+rVV10 single point with electric field gradients (12 atoms, 160 k-points): 63 s on 4 vCPUs (Intel Xeon).", "r²SCAN+rVV10 single point (12 atoms, 160 k-points): 77 s on 4 vCPUs (Intel Xeon).", "Together these used 9.3 vCPU-minutes."]}}